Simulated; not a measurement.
{"formula": "La17Al4Si9N33", "space_group": "F-43m", "property": "relaxed structure and formation energy", "method": {"name": "r²SCAN", "program": "dft", "known_error": "On compounds other than oxides and halides in our tests, it missed measured formation enthalpies by 0.06 eV per atom and volumes by 1.6% on average. Its competing phases and elements may have used any of our builds. Put on one zero, their energies agreed within 0.13 meV per atom in nine of ten, but about one magnetic run in fifty ended in another state."}, "notes": ["A learned potential took the relaxation's first steps, and DFT finished it. No distortion of lower symmetry was looked for, except any that an order of spins or orbitals brings, so the crystal may be unstable against one.", "The hull is built from a list of measured and predicted phases of these elements, in the same method. Most of those were relaxed by a learned potential and then loosely by DFT, which in a few left the potential's cell as it was.", "A label such as La1 counts that element's sites, in the structure's order.", "The formation energy is relative to double hcp La, fcc Al, diamond Si and N₂ molecules.", "Our list of phases has no other structure of this formula, so none was compared.", "The relaxed crystal is itself among the listed phases, one from the Materials Project.", "The gap in r²SCAN is typically 20 to 30% too narrow, by our tests."], "structure": {"cell": {"a": 15.404}, "sites": [["La", "4a", 0, 0, 0], ["La", "16e", 0.8373, 0.8373, 0.8373], ["La", "24f", 0.2423, 0, 0], ["La", "24g", 0.0421, 0.25, 0.25], ["Al", "16e", 0.4294, 0.4294, 0.4294], ["Si", "4c", 0.25, 0.25, 0.25], ["Si", "16e", 0.1172, 0.1172, 0.1172], ["Si", "16e", 0.6151, 0.6151, 0.6151], ["N", "4b", 0.5, 0.5, 0.5], ["N", "16e", 0.1849, 0.1849, 0.1849], ["N", "16e", 0.6797, 0.6797, 0.6797], ["N", "48h", 0.1387, 0.1387, 0.0092], ["N", "48h", 0.1382, 0.1382, 0.5051]], "relaxed_in": "r²SCAN", "before_relaxation": {"source": "a calculated one from the Materials Project", "space_group": "F-43m", "cell": {"a": 15.45}, "sites": [["La", "4a", 0, 0, 0], ["La", "16e", 0.8372, 0.8372, 0.8372], ["La", "24f", 0.2419, 0, 0], ["La", "24g", 0.0422, 0.25, 0.25], ["Al", "16e", 0.429, 0.429, 0.429], ["Si", "4c", 0.25, 0.25, 0.25], ["Si", "16e", 0.1168, 0.1168, 0.1168], ["Si", "16e", 0.6155, 0.6155, 0.6155], ["N", "4b", 0.5, 0.5, 0.5], ["N", "16e", 0.1847, 0.1847, 0.1847], ["N", "16e", 0.6803, 0.6803, 0.6803], ["N", "48h", 0.1385, 0.1385, 0.0083], ["N", "48h", 0.139, 0.139, 0.505]]}}, "values": {"formation_energy_eV_per_atom": -1.587, "energy_above_hull_meV_per_atom": 3, "cohesive_energy_eV_per_atom": 6.05, "band_gap_eV": 2.15, "gap_is_direct": true, "least_direct_gap_eV": 2.15, "density_g_per_cm3": 5.79, "volume_Å3_per_atom": 14.5, "magnetic_order": "none", "dimensions_of_bonding": 3, "is_polar": false, "nearest_neighbours_Å": {"Si–N": 1.72, "Al–N": 1.88, "La–N": 2.46}, "neighbours": {"La1": "12 N at 3.02 Å, 4 Si at 3.13 Å and 6 La at 3.73 Å [LaN₁₂ cuboctahedron]", "La2": "6 N (3 at 2.46 and 3 at 2.70 Å), 3 Si at 3.58 Å and 9 La (3 at 3.68, 3 at 3.75 and 3 at 3.80 Å)", "La3": "8 N (4 at 2.67 and 4 at 2.82 Å), 4 Si (2 at 3.20 and 2 at 3.33 Å), 2 Al at 3.27 Å and 7 La (1 at 3.73, 2 at 3.75 and 4 at 3.91 Å) [LaN₈ cube]", "La4": "6 N (2 at 2.48, 2 at 2.54 and 2 at 2.62 Å), 3 Si (2 at 3.12 and 1 at 3.20 Å) and 6 La (2 at 3.68 and 4 at 3.91 Å) [2 more Si at 3.81 Å]", "Al": "4 N at 1.88 Å, 3 Si at 3.02 Å, 3 Al at 3.08 Å and 3 La at 3.27 Å [AlN₄ tetrahedron, angles 106 to 112°]", "Si1": "4 N at 1.74 Å and 6 La at 3.20 Å [SiN₄ tetrahedron]", "Si2": "4 N (3 at 1.73 and 1 at 1.81 Å) and 7 La (3 at 3.12, 1 at 3.13 and 3 at 3.20 Å) [SiN₄ tetrahedron]", "Si3": "4 N (1 at 1.72 and 3 at 1.77 Å) [SiN₄ tetrahedron]", "N1": "4 Al at 1.88 Å", "N2": "2 Si at 1.74 and 1.81 Å (180° apart) and 3 La at 2.62 Å", "N3": "1 Si at 1.72 Å and 3 La at 2.46 Å", "N4": "1 Si at 1.73 Å and 5 La (4 at 2.48 to 2.70 and 1 at 3.02 Å)", "N5": "1 Si at 1.77 Å, 1 Al at 1.88 Å (Si–N–Al 112°) and 3 La (1 at 2.54 and 2 at 2.82 Å)"}, "shortest_distances_of_other_pairs_Å": {"Si–Si": 3.54}, "lowest_mixture_of_other_formulas": [{"formula": "La5Si3N9", "space_group": "Cmce", "share_of_atoms": 0.809, "formation_energy_eV_per_atom": -1.586, "structure_is_from": "the Materials Project"}, {"formula": "AlN", "space_group": "P6_3mc", "share_of_atoms": 0.095, "formation_energy_eV_per_atom": -1.631, "structure_is_from": "the Materials Project"}, {"formula": "La2AlN3", "space_group": "C2/c", "share_of_atoms": 0.095, "formation_energy_eV_per_atom": -1.583, "structure_is_by_analogy": true}], "energy_above_that_mixture_meV_per_atom": 3}, "notes_on_the_results": {"notes": ["Through its 6 to 12 N, each La shares faces with 0 to 10 La and 0 to 4 Si, edges with 0 to 6 La, 0 to 2 Al and 0 to 4 Si, and corners with 3 to 12 La, 0 to 2 Al and 0 to 6 Si. Through its 4 N, Al shares edges with 3 La, and corners with 3 La, 3 Al (Al–N–Al 109°) and 3 Si. Through its 4 N, Si1 shares edges with 6 La, and corners with 4 Si (Si–N–Si 180°). Through its 4 N, Si2 shares a face with 1 La, edges with 6 La, and corners with 3 La and 1 Si (Si–N–Si 180°). Through its 4 N, Si3 shares edges with 3 La, and corners with 6 La and 3 Al.", "No moments survive from a start with parallel spins.", "The band gap is direct, at Γ."]}, "run_times": {"relaxation_and_ground_state": ["The learned potential PET-MAD, first guess at the structure, which DFT may not use (63 atoms): 23 s on 4 vCPUs (AMD EPYC).", "r²SCAN single point, 2 runs (63 atoms): 18 s (16 k-points, spin-polarised) and 26 s (4×4×4 k-mesh) on 16 vCPUs (AMD EPYC).", "r²SCAN relaxation (63 atoms, 16 k-points, 7 steps): 21 s on 16 vCPUs (AMD EPYC).", "r²SCAN single point with band energies, 2 runs (63 atoms, 16 k-points): 14 s (bands at 2 k-points) and 21 s (bands at 8 k-points) on 16 vCPUs (AMD EPYC).", "Together these used 28 vCPU-minutes."]}}